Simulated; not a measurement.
{"property": "hyperfine couplings of a paramagnetic defect, as ESR and ENDOR would see them", "host": "θ-Al₂O₃", "formula": "Al2O3", "defect": "a vacancy of O next to an interstitial H", "symbol": "v_O–H_i", "charge": 0, "spin_S": "1/2", "lies_on": "site 3 of O's 3 kinds (3 Al at a mean 1.79 Å in the crystal)", "method": "Every coupling is calculated by DFT, and not measured, in the plane-wave PAW program VASP 6.6.1 (a patched build), with the tensors as in Szász, Hornos, Marsman and Gali (Phys. Rev. B 88, 075202). Each is under its method's name: the screened hybrid HSE06; DD-PBE0, an unscreened hybrid with a share of 1/ε∞ = 0.332 of exact exchange (with ε∞ from r²SCAN in our DFT code); the meta-GGA r²SCAN; or the GGA PBEsol. With less exact exchange a trapped carrier tends to spread further. The cell has 190 sites, on r²SCAN's lattice from our DFT code, with the Γ point alone, a cutoff of 400 eV and the PAW files Al_GW, H and O. The starting structure and the spin came from an earlier search over sites, shapes and spins, in r²SCAN and HSE06 in our DFT code. HSE06 relaxed it at that spin, aiming at forces under 0.05 eV/Å. Each method was then made self-consistent at that one structure and spin, from HSE06's orbitals. The contact term includes VASP's perturbative term for the core's polarisation at O, which VASP finds with a GGA's potential in every method. It leaves out the frozen core's polarisation at Al. The calculation is scalar-relativistic, with no spin–orbit coupling, and so has no g shift and no orbital term. It has no vibrations either. Nuclear spins, moments and abundances are from EasySpin's table, after Stone (IAEA INDC(NDS)-0658 and 0650).", "lab_check": "For nuclei other than transition-metal guests' own, the method passed its check against 73 measured couplings of 45 centres: HSE06's median error in a coupling's size was 7%, with 65 within 30%. DD-PBE0's was 7%, r²SCAN's 10% and PBEsol's 19%. HSE06's median error in 16 measured quadrupole couplings' sizes was 8%, and 58 of 71 centres had the point group of their source's model. Signs weren't checked, and many of the measured values were read from abstracts or from others' tables. Another 8 measured centres have no finished calculation.", "known_error": "In tests in HSE06 on a few centres, the largest coupling of the atom with the most spin changed by up to 7% in a cell twice as large (5 centres, in SiC, AlN, Si₃N₄ and HfO₂), by up to 3% with a higher cutoff and finer grids (9 centres), and by under 1% when relaxed further (10). In the first two of those tests, weaker couplings changed by up to 11% and 6%. All of those were at the Γ point. For five more centres in smaller cells of InGaZnO₄, In₂O₃ and ZnO, three of them at a mean-value point, the higher cutoff and finer grids changed none by over 4%. In narrower gaps the spin reaches further, and the errors are larger: for Se⁺ in Si, in PBEsol, 512 sites on a mesh changed the nearest Si's coupling by about 20%, and a weaker one by over a factor of two. Each PAW file was tested on a few small radicals or free ions, against all-electron X2C in PySCF in the same functional, with the coupling's operator by our own code. Each isotope below has VASP's error in a for the worst test with s-like spin, and for the worst with pure p or d spin, whose a comes from polarisation alone, where there was such a test. Those errors are percentages of the all-electron HSE06 value, and a positive one lies on the side away from zero. With p or d spin, much of r²SCAN's and PBEsol's difference from HSE06 in a is this error in the core's treatment, so b and the atoms' spins compare the functionals more fairly. The field gradients weren't tested in that way. Quadrupole couplings of B, Zn, Ga, Ge and In may be somewhat off. Searching 61 defects again, with three times the random moves, found a lower state at 7 of their 183 stable charges (4%).", "definitions": "Couplings are for H = S·A·I, with the state's whole spin S, and include the sign of the isotope's magnetic moment. The isotropic part a is the contact term. The axial part b is half of the dipolar principal value of largest size, so an axial tensor has a + 2b along its axis and a − b across it. At g = 2, 28.0 MHz splits a line by 1 mT. Vzz is the electric field gradient's principal value of largest size, and η is |Vxx − Vyy|/|Vzz|. In the methods other than HSE06, b and Vzz are from the principal values whose axes lie nearest to HSE06's. An atom's spin is the net spin, in electrons, of all the space that is nearer to it than to any other atom, so a vacancy's is shared among its neighbours. The parts by angular momentum are those within its PAW sphere, which misses much of a diffuse orbital and can take in some of a neighbour's. Places are in Å from the defect's middle. They and the axes are in the Cartesian frame of the primitive cell below. A small v is a vacancy.", "notes": ["In the search this charge was never the lowest, at any Fermi level in the gap, so it would be seen only out of equilibrium, as after light or irradiation.", "The quadrupole coupling of Al may be somewhat too small, through its PAW file."], "structure_in_HSE06": {"in_words": "One H lies between the sites, with 3 Al at 1.72 to 1.93 Å. A 3-fold site of O is empty, 0.30 Å from the H.", "atoms_as_element_x_y_z_spin": ["H -0.15 0.00 -0.04 0.19", "Al 1.19 1.31 0.36 0.24", "Al 1.20 -1.32 0.36 0.24", "Al -1.85 0.00 -0.29 0.06", "O -2.05 1.44 0.86 0.01", "O -2.04 -1.45 0.86 0.01", "O -1.58 1.45 -1.65 0.01", "O 0.67 0.00 -2.51 0.00", "O -1.57 -1.45 -1.65 0.01"]}, "spin_on_all_atoms_by_element": {"HSE06": {"Al": 0.55, "H": 0.19, "O": 0.25}, "DD-PBE0": {"Al": 0.56, "H": 0.19, "O": 0.25}, "r²SCAN": {"Al": 0.56, "H": 0.19, "O": 0.25}, "PBEsol": {"Al": 0.54, "H": 0.19, "O": 0.27}}, "isotopes": {"¹H": {"I": "1/2", "γ/2π_MHz/T": 42.577, "natural_abundance_percent": 99.9885, "tests_on_radicals": {"with s-like spin": {"all_electron_a_in_HSE06_MHz": 1440, "VASP's_error_percent": {"HSE06": 0, "r²SCAN": 1, "PBEsol": 0}}}}, "²⁷Al": {"I": "5/2", "γ/2π_MHz/T": 11.103, "Q_barn": 0.1466, "natural_abundance_percent": 100.0, "tests_on_radicals": {"with s-like spin": {"all_electron_a_in_HSE06_MHz": 640, "VASP's_error_percent": {"HSE06": -1, "r²SCAN": -5, "PBEsol": 0}}, "with pure p spin": {"all_electron_a_in_HSE06_MHz": -118, "VASP's_error_percent": {"HSE06": 4, "r²SCAN": 11, "PBEsol": -4}}, "VASP's_error_in_b_in_HSE06_percent": 0}}, "¹⁷O": {"I": "5/2", "γ/2π_MHz/T": -5.774, "Q_barn": -0.0256, "natural_abundance_percent": 0.038, "tests_on_radicals": {"with s-like spin": {"all_electron_a_in_HSE06_MHz": -275, "VASP's_error_percent": {"HSE06": 3, "r²SCAN": 15, "PBEsol": 6}}, "with pure p spin": {"all_electron_a_in_HSE06_MHz": -58.8, "VASP's_error_percent": {"HSE06": 5, "r²SCAN": 69, "PBEsol": 19}}, "VASP's_error_in_b_in_HSE06_percent": 2}}}, "about_the_shells": "No symmetry was imposed on the runs. The approximate point group has those of the crystal's operations that keep the nearby atoms within 0.07 Å (0.2 Å in a flexible network, if its bonds match), and the main spins and their couplings within 15%, in HSE06 or on a mesh if one was run. Spins and tensors are averaged over it, since the supercell and its k-point often have less symmetry than the defect. Where they split like nuclei by more than that, the group found is too low. A shell is the nuclei of one element that lie about as far from the defect's middle and whose principal values match within about 5% of the largest, by symmetry or by chance. Its values are their mean, and its place, neighbours and axis are those of one of them. Only the defect's own atoms, those with the most spin and the most strongly coupled are given, and none that lies nearly as close to the defect's image in the next cell. The values are for one frozen structure, whose spin can be gathered on fewer atoms than ESR finds. A real centre that hops or tunnels between like distortions shows their average, and one on another of the host's sites may differ.", "approximate_point_group": "Cs", "shells": [{"nucleus": "¹H", "count": 1, "role": "the defect's own", "place_Å": "-0.15 0.00 -0.04", "from_the_nearest_atom_with_the_most_spin_Å": 1.91, "neighbours": "3 Al at 1.72 to 1.93 Å", "spin_on_each_atom": {"HSE06": 0.194, "DD-PBE0": 0.194, "r²SCAN": 0.189, "PBEsol": 0.194}, "spin_in_its_sphere_in_HSE06": {"s": 0.036, "p": 0.008}, "isotropic_a_MHz": {"HSE06": 141, "DD-PBE0": 141, "r²SCAN": 144, "PBEsol": 141}, "axial_b_MHz": {"HSE06": 18.5, "DD-PBE0": 18.6, "r²SCAN": 19.1, "PBEsol": 17.4}, "principal_values_in_HSE06_MHz": [178, 123, 122], "axis_of_b_in_HSE06": "0.97 0.00 0.24"}, {"nucleus": "²⁷Al", "count": 2, "role": "the one with the most spin in HSE06", "place_Å": "1.20 -1.32 0.36", "neighbours": "3 O at 1.76 to 1.80 Å and 1 H at 1.93 Å", "spin_on_each_atom": {"HSE06": 0.241, "DD-PBE0": 0.243, "r²SCAN": 0.243, "PBEsol": 0.227}, "spin_in_its_sphere_in_HSE06": {"s": 0.046, "p": 0.057, "d": 0.019}, "isotropic_a_MHz": {"HSE06": 425, "DD-PBE0": 427, "r²SCAN": 423, "PBEsol": 423}, "axial_b_MHz": {"HSE06": 26.0, "DD-PBE0": 26.4, "r²SCAN": 26.2, "PBEsol": 23.7}, "principal_values_in_HSE06_MHz": [477, 399, 398], "axis_of_b_in_HSE06": "0.14 0.99 0.00", "quadrupole_coupling_eQVzz/h_MHz": {"HSE06": 14.1, "DD-PBE0": 14.3, "r²SCAN": 13.7, "PBEsol": 13.6}, "η_in_HSE06": 0.09}, {"nucleus": "²⁷Al", "count": 1, "place_Å": "-1.85 0.00 -0.29", "from_the_nearest_atom_with_the_most_spin_Å": 3.37, "neighbours": "1 H at 1.72 Å and 5 O at 1.85 to 2.01 Å", "spin_on_each_atom": {"HSE06": 0.056, "DD-PBE0": 0.056, "r²SCAN": 0.056, "PBEsol": 0.058}, "spin_in_its_sphere_in_HSE06": {"s": 0.026, "p": 0.032, "d": 0.011}, "isotropic_a_MHz": {"HSE06": 238, "DD-PBE0": 234, "r²SCAN": 241, "PBEsol": 260}, "axial_b_MHz": {"HSE06": 14.0, "DD-PBE0": 14.1, "r²SCAN": 13.9, "PBEsol": 13.7}, "principal_values_in_HSE06_MHz": [266, 224, 224], "axis_of_b_in_HSE06": "1.00 0.00 0.07", "quadrupole_coupling_eQVzz/h_MHz": {"HSE06": 4.68, "DD-PBE0": 4.7, "r²SCAN": 4.56, "PBEsol": 4.62}, "η_in_HSE06": 0.96}, {"nucleus": "¹⁷O", "count": 2, "place_Å": "1.49 -1.47 2.09", "from_the_nearest_atom_with_the_most_spin_Å": 1.76, "neighbours": "3 Al at 1.76 to 1.86 Å", "spin_on_each_atom": {"HSE06": 0.04, "DD-PBE0": 0.04, "r²SCAN": 0.041, "PBEsol": 0.041}, "spin_in_its_sphere_in_HSE06": {"s": 0.005, "p": 0.023}, "isotropic_a_MHz": {"HSE06": -47.7, "DD-PBE0": -47.9, "r²SCAN": -49.8, "PBEsol": -48.3}, "core's_part_of_a_in_HSE06_MHz": 3.29, "axial_b_MHz": {"HSE06": -5.33, "DD-PBE0": -5.37, "r²SCAN": -5.56, "PBEsol": -5.17}, "principal_values_in_HSE06_MHz": [-58.3, -42.5, -42.1], "axis_of_b_in_HSE06": "0.04 -0.64 0.77", "quadrupole_coupling_eQVzz/h_MHz": {"HSE06": 2.71, "DD-PBE0": 2.71, "r²SCAN": 2.55, "PBEsol": 2.5}, "η_in_HSE06": 0.16}, {"nucleus": "¹⁷O", "count": 2, "place_Å": "2.41 -1.48 -0.96", "from_the_nearest_atom_with_the_most_spin_Å": 1.8, "neighbours": "4 Al at 1.80 to 1.99 Å", "spin_on_each_atom": {"HSE06": 0.041, "DD-PBE0": 0.041, "r²SCAN": 0.041, "PBEsol": 0.041}, "spin_in_its_sphere_in_HSE06": {"s": 0.005, "p": 0.023}, "isotropic_a_MHz": {"HSE06": -46.0, "DD-PBE0": -46.2, "r²SCAN": -47.7, "PBEsol": -46.5}, "core's_part_of_a_in_HSE06_MHz": 3.41, "axial_b_MHz": {"HSE06": -5.33, "DD-PBE0": -5.38, "r²SCAN": -5.55, "PBEsol": -5.14}, "principal_values_in_HSE06_MHz": [-56.7, -40.8, -40.6], "axis_of_b_in_HSE06": "-0.51 0.63 0.59", "quadrupole_coupling_eQVzz/h_MHz": {"HSE06": -0.82, "DD-PBE0": -0.82, "r²SCAN": -0.76, "PBEsol": -0.76}, "η_in_HSE06": 0.42}, {"nucleus": "²⁷Al", "count": 2, "place_Å": "1.17 -2.92 3.19", "from_the_nearest_atom_with_the_most_spin_Å": 3.25, "neighbours": "6 O at 1.85 to 2.00 Å", "spin_on_each_atom": {"HSE06": 0.004, "DD-PBE0": 0.004, "r²SCAN": 0.005, "PBEsol": 0.005}, "spin_in_its_sphere_in_HSE06": {"s": 0.002, "p": 0.002, "d": 0.001}, "isotropic_a_MHz": {"HSE06": 17.3, "DD-PBE0": 16.3, "r²SCAN": 18.4, "PBEsol": 21.4}, "axial_b_MHz": {"HSE06": 1.16, "DD-PBE0": 1.15, "r²SCAN": 1.2, "PBEsol": 1.2}, "principal_values_in_HSE06_MHz": [19.6, 16.1, 16.1], "axis_of_b_in_HSE06": "0.23 0.79 -0.57", "quadrupole_coupling_eQVzz/h_MHz": {"HSE06": 2.89, "DD-PBE0": 2.92, "r²SCAN": 2.72, "PBEsol": 2.81}, "η_in_HSE06": 0.72}, {"nucleus": "¹⁷O", "count": 1, "place_Å": "3.93 0.00 0.83", "from_the_nearest_atom_with_the_most_spin_Å": 3.07, "neighbours": "3 Al at 1.76 to 1.87 Å", "spin_on_each_atom": {"HSE06": 0.025, "DD-PBE0": 0.025, "r²SCAN": 0.025, "PBEsol": 0.027}, "spin_in_its_sphere_in_HSE06": {"s": 0.002, "p": 0.009}, "isotropic_a_MHz": {"HSE06": -14.7, "DD-PBE0": -14.6, "r²SCAN": -16.2, "PBEsol": -16.0}, "core's_part_of_a_in_HSE06_MHz": 1.42, "axial_b_MHz": {"HSE06": -2.26, "DD-PBE0": -2.27, "r²SCAN": -2.54, "PBEsol": -2.35}, "principal_values_in_HSE06_MHz": [-19.2, -12.5, -12.4], "axis_of_b_in_HSE06": "1.00 0.00 0.06", "quadrupole_coupling_eQVzz/h_MHz": {"HSE06": 3.12, "DD-PBE0": 3.13, "r²SCAN": 2.99, "PBEsol": 2.89}, "η_in_HSE06": 0.2}, {"nucleus": "¹⁷O", "count": 2, "place_Å": "-1.57 -1.45 -1.65", "from_the_nearest_atom_with_the_most_spin_Å": 3.43, "neighbours": "4 Al at 1.80 to 2.01 Å", "spin_on_each_atom": {"HSE06": 0.013, "DD-PBE0": 0.013, "r²SCAN": 0.013, "PBEsol": 0.014}, "spin_in_its_sphere_in_HSE06": {"s": 0.001, "p": 0.009}, "isotropic_a_MHz": {"HSE06": -12.7, "DD-PBE0": -12.6, "r²SCAN": -13.5, "PBEsol": -13.0}, "core's_part_of_a_in_HSE06_MHz": 1.33, "axial_b_MHz": {"HSE06": -2.02, "DD-PBE0": -2.01, "r²SCAN": -2.08, "PBEsol": -2.11}, "principal_values_in_HSE06_MHz": [-16.7, -10.7, -10.6], "axis_of_b_in_HSE06": "0.44 0.68 0.60", "quadrupole_coupling_eQVzz/h_MHz": {"HSE06": -1.15, "DD-PBE0": -1.15, "r²SCAN": -1.09, "PBEsol": -1.06}, "η_in_HSE06": 0.33}], "agreement_between_methods": {"about": "Each is against HSE06. The overlap is 1 − Σ|s − s′|/Σ(|s| + |s′|) over all atoms, and is 1 where their spins are the same. The counts and the mean are over the shells above that have a principal value of 5 MHz or more in HSE06, and the mean is of the changes' sizes, in the principal value whose axis lies nearest to that of HSE06's largest.", "DD-PBE0": {"overlap_of_the_atoms'_spins": 0.99, "shells_with_the_same_sign_of_a": "8 of 8", "same_strongest_shell": true, "mean_change_in_the_largest_principal_value_percent": 1}, "r²SCAN": {"overlap_of_the_atoms'_spins": 0.99, "shells_with_the_same_sign_of_a": "8 of 8", "same_strongest_shell": true, "mean_change_in_the_largest_principal_value_percent": 4}, "PBEsol": {"overlap_of_the_atoms'_spins": 0.97, "shells_with_the_same_sign_of_a": "8 of 8", "same_strongest_shell": true, "mean_change_in_the_largest_principal_value_percent": 5}}, "host_crystal": {"space_group": "C2/m", "primitive_cell_Å": ["0.0000 2.9100 0.0000", "-1.3533 0.0000 5.4554", "5.9045 -1.4550 -0.0128"], "supercell_matrix": [[4, -1, 0], [1, -1, -2], [3, 2, 1]], "nearest_image_Å": 12.9}, "run_times": ["a rough start in PBEsol or PBEsol+U, an HSE06 relaxation, and the couplings in HSE06 and then in the three other methods, in VASP (190 atoms): 4,361 s on 16 vCPUs (Intel Xeon)."]}